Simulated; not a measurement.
{"series": "CCHCH2CCCH2CH2CHO* → CCHCH2CCCH2CH2CO* + H*, on the clean faces of conductors", "what_changes": "the face", "about": "These values are gathered from the members' own records, and the series may have further members that aren't given here. A pair of members is compared in the methods that have both. The methods disagree on it if two put it in opposite orders, each by more than any stated margin, and it's otherwise too close to tell if one is within that margin. Signs are counted likewise. A percentage is null where the mean size is within the margin. Agreement between methods doesn't show that they're right.", "quantities": [{"quantity": "the reaction's energy, in eV", "methods_and_checks": ["Plane-wave PAW DFT. rev-vdW-DF2 made the structures and vibrations, from starts that learned potentials proposed, and r²SCAN+rVV10, optB88-vdW and RPBE are single points on those structures. optB88-vdW is close kin to rev-vdW-DF2, so their agreement shows little, and RPBE has no dispersion, so it binds large fragments too weakly. A star marks what is adsorbed. Each fragment is alone in its cell on a clean face, where a film that grows is crowded and rough. Energies are electronic, with no zero-point energy unless they say so. Against 9 binding energies of H, O and small molecules on Ru, Rh and Ir, derived from measurements, the mean absolute error was 0.33 eV (29% of the mean size) in rev-vdW-DF2, 0.49 (43%) in r²SCAN+rVV10, 0.33 (29%) in optB88-vdW and 0.29 (25%) in RPBE. In rev-vdW-DF2, all of them were too strong. RPBE's error is mostly that of NH₃ and two alkanes, which it binds too weakly or not at all. In rev-vdW-DF2, 7 differences between them of over 0.2 eV (0.61 on average) were 25% off, and 100% had the right sign. So rev-vdW-DF2 missed our pass mark (0.2 eV and 25%, with differences under 50% off and 85% right in sign). Trends between faces are barely tested. No measured case had a halogen, a precursor or a large ligand, or was on Mo or a compound."], "members": [{"member": "Ir(211)", "rev-vdW-DF2": -0.51, "r²SCAN+rVV10": -0.63, "optB88-vdW": -0.47, "RPBE": -0.81}, {"member": "Ru(0001)", "rev-vdW-DF2": -0.48, "r²SCAN+rVV10": -0.54, "optB88-vdW": -0.44, "RPBE": -0.59}], "agreement": {"margin": 0.05, "all methods but RPBE": {"on_each_member's_sign": {"agree": 2, "disagree": 0}, "on_each_pair's_order": {"agree": 0, "disagree": 0, "too_close_to_tell": 1}}, "all methods": {"on_each_member's_sign": {"agree": 2, "disagree": 0}, "on_each_pair's_order": {"agree": 0, "disagree": 0, "too_close_to_tell": 1}}, "r²SCAN+rVV10 against rev-vdW-DF2": {"on_each_member's_sign": {"agree": 2, "disagree": 0}, "on_each_pair's_order": {"agree": 0, "disagree": 0, "too_close_to_tell": 1}, "mean_difference": -0.09, "mean_absolute_difference_as_percent_of_the_mean_size": 18.2, "mean_absolute_difference_in_changes_between_members_as_percent_of_their_mean_size": null}, "optB88-vdW against rev-vdW-DF2": {"on_each_member's_sign": {"agree": 2, "disagree": 0}, "on_each_pair's_order": {"agree": 0, "disagree": 0, "too_close_to_tell": 1}, "mean_difference": 0.04, "mean_absolute_difference_as_percent_of_the_mean_size": 8.1, "mean_absolute_difference_in_changes_between_members_as_percent_of_their_mean_size": null}, "RPBE against rev-vdW-DF2": {"on_each_member's_sign": {"agree": 2, "disagree": 0}, "on_each_pair's_order": {"agree": 0, "disagree": 0, "too_close_to_tell": 1}, "mean_difference": -0.205, "mean_absolute_difference_as_percent_of_the_mean_size": 41.4, "mean_absolute_difference_in_changes_between_members_as_percent_of_their_mean_size": null}}}, {"quantity": "the barrier, as the rise from the reactants to the highest of them, the top and the products, in eV", "methods_and_checks": ["Plane-wave PAW DFT. rev-vdW-DF2 made the structures and vibrations, from starts that learned potentials proposed, and r²SCAN+rVV10, optB88-vdW and RPBE are single points on those structures. optB88-vdW is close kin to rev-vdW-DF2, so their agreement shows little, and RPBE has no dispersion, so it binds large fragments too weakly. A star marks what is adsorbed. Each fragment is alone in its cell on a clean face, where a film that grows is crowded and rough. Energies are electronic, with no zero-point energy unless they say so. Against 15 barriers of small molecules on Ru, Rh, Ir and NiAl, derived from measurements (three are those of functionals that match molecular beams, one of them RPBE), the mean absolute error was 0.41 eV (46% of the mean size) in rev-vdW-DF2, 0.50 (55%) in r²SCAN+rVV10, 0.35 (39%) in optB88-vdW and 0.16 (18%) in RPBE. On average rev-vdW-DF2 put the 7 from the gas 0.56 eV (77%) too low, the 5 splittings on the surface 0.29 eV (31%) too low and the 3 recombinations 0.28 eV (22%) too high. In rev-vdW-DF2, 29 differences between them of over 0.2 eV (0.87 on average) were 58% off, and 86% had the right sign. So rev-vdW-DF2 missed our pass mark (0.2 eV and 25%, with differences under 50% off and 85% right in sign). RPBE met it. Trends between faces are barely tested. No measured case had a halogen, a precursor or a large ligand, or was on Mo or a silicide."], "members": [{"member": "Ir(211)", "rev-vdW-DF2": 0.42, "r²SCAN+rVV10": 0.35, "optB88-vdW": 0.5, "RPBE": 0.47}, {"member": "Ru(0001)", "rev-vdW-DF2": 0.27, "r²SCAN+rVV10": 0.23, "optB88-vdW": 0.4, "RPBE": 0.29}], "agreement": {"margin": 0.05, "all methods but RPBE": {"on_each_member's_sign": {"agree": 2, "disagree": 0}, "on_each_pair's_order": {"agree": 1, "disagree": 0}}, "all methods": {"on_each_member's_sign": {"agree": 2, "disagree": 0}, "on_each_pair's_order": {"agree": 1, "disagree": 0}}, "r²SCAN+rVV10 against rev-vdW-DF2": {"on_each_member's_sign": {"agree": 2, "disagree": 0}, "on_each_pair's_order": {"agree": 1, "disagree": 0}, "mean_difference": -0.055, "mean_absolute_difference_as_percent_of_the_mean_size": 15.9, "mean_absolute_difference_in_changes_between_members_as_percent_of_their_mean_size": 20.0}, "optB88-vdW against rev-vdW-DF2": {"on_each_member's_sign": {"agree": 2, "disagree": 0}, "on_each_pair's_order": {"agree": 1, "disagree": 0}, "mean_difference": 0.105, "mean_absolute_difference_as_percent_of_the_mean_size": 30.4, "mean_absolute_difference_in_changes_between_members_as_percent_of_their_mean_size": 33.3}, "RPBE against rev-vdW-DF2": {"on_each_member's_sign": {"agree": 2, "disagree": 0}, "on_each_pair's_order": {"agree": 1, "disagree": 0}, "mean_difference": 0.035, "mean_absolute_difference_as_percent_of_the_mean_size": 10.1, "mean_absolute_difference_in_changes_between_members_as_percent_of_their_mean_size": 20.0}}}]}